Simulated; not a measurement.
{"formula": "C22H24N2O8", "space_group": "P-1", "property": "refractive index and optical absorption", "method": {"name": "r²SCAN+rVV10 by independent particles, moved to HSE06's gap, without excitons, local fields, phonons or spin–orbit coupling", "program": "dft", "known_error": "In our tests on three crystals of molecules or rare-gas atoms the refractive index was 6 to 9% too high, partly because their relaxed cells are denser than the measured ones."}, "notes": ["Local fields, which are strong in a molecule or a molecular ion, would lower the index most along its bonds, and can halve the birefringence, though they hardly changed a carbonate's.", "The onsets rest on HSE06's gap, which is too narrow in such crystals, and leave out excitons, which lower a real edge and so take back much of that error, or reverse it. In our two tests, that gap lay 0.3 and 0.4 eV above the measured edge of absorption.", "The remaining notes are on the crystal's structure and ground state.", "In a crystal of molecules, the gap in r²SCAN+rVV10 was typically 35 to 45% narrower than by G₀W₀ in our tests."], "structure": {"cell": {"a": 5.563, "b": 9.214, "c": 10.993, "alpha": 117.03, "beta": 95.55, "gamma": 86.04}, "sites": [["C", "2i", 0.0051, 0.1456, 0.3899], ["C", "2i", 0.1336, 0.6402, 0.8349], ["C", "2i", 0.1485, 0.7786, 0.9568], ["C", "2i", 0.2013, 0.8695, 0.5383], ["C", "2i", 0.2015, 0.7472, 0.388], ["C", "2i", 0.296, 0.6086, 0.7332], ["C", "2i", 0.3267, 0.894, 0.9824], ["C", "2i", 0.4098, 0.7788, 0.3244], ["C", "2i", 0.4414, 0.6572, 0.1794], ["C", "2i", 0.4732, 0.7153, 0.755], ["C", "2i", 0.4916, 0.8617, 0.8791], ["H", "2i", -0.0027, 0.5529, 0.817], ["H", "2i", 0.0259, 0.8023, 0.0351], ["H", "2i", 0.0301, 0.7532, 0.3324], ["H", "2i", 0.1316, 0.0547, 0.2103], ["H", "2i", 0.1948, 0.995, 0.5518], ["H", "2i", 0.2196, 0.6238, 0.3789], ["H", "2i", 0.2775, 0.4975, 0.6376], ["H", "2i", 0.3456, 0.4099, 0.9649], ["H", "2i", 0.3697, 0.8591, 0.5944], ["H", "2i", 0.3904, 0.8992, 0.3268], ["H", "2i", 0.3996, 0.3063, 0.3207], ["H", "2i", 0.4191, 0.2203, 0.6169], ["O", "2i", 0.0094, 0.9565, 0.7422], ["O", "2i", 0.1707, 0.2392, 0.4472], ["O", "2i", 0.3007, 0.5462, 0.1128], ["O", "2i", 0.3652, 0.32, 0.8688], ["N", "2i", 0.3397, 0.0312, 0.1008]], "relaxed_in": "r²SCAN+rVV10", "starting_structure": "a measured one from the Crystallography Open Database"}, "values": {"refractive_index_at_long_wavelengths": 1.78, "electronic_permittivity": 3.17, "refractive_index_at_589_nm": 1.88, "refractive_index_at_589_nm_by_polarisation": {"at 44° from b": 1.51, "at 42° from c": 1.88, "at 47° from b": 2.19}, "birefringence_at_long_wavelengths": 0.546, "birefringence_at_589_nm": 0.686, "abbe_number": null, "onset_of_direct_absorption_at_1_per_μm_eV": 2.69, "onset_above_band_gap_eV": 0.0, "onset_of_direct_absorption_at_10_per_μm_eV": 2.75, "direct_absorption_at_589_nm_per_μm": 0, "efficiency_of_an_ideal_solar_cell_0.5_μm_thick_by_direct_absorption_percent": 7.7}, "ground_state": {"method": "r²SCAN+rVV10", "program": "dft", "energy_above_hull_meV_per_atom": 156, "magnetic_order": "none"}, "notes_on_the_results": {"notes": ["Every transition is moved up by 0.63 eV, which makes the least direct gap 2.69 eV, as in HSE06. That is also its band gap, to within 0.02 eV.", "The transition across r²SCAN+rVV10's least direct gap, at Γ, is weak: its Kane energy 2|p|²/m is 0.32 eV, as a mean over polarisations. The first transition at that point whose mean Kane energy is 1 eV or more lies 0.92 eV higher. But absorption is strong just above that gap, so the transition across the least direct gap doesn't describe the edge.", "Some polarisation reaches 1 per μm at 2.69 eV, and each has done so by 3.77 eV. But they don't all reach it at once until 4.75 eV.", "Up to 10 eV, the mean ε₂, smoothed by 0.1 eV, has 7 peaks, of which the lowest in energy and the most prominent are 0.87 at 2.8 eV, 6.2 at 3.7 eV, 3.8 at 4.8 eV and 2.2 at 8.0 eV.", "The mean index rises by 0.1518 from 656 to 486 nm, for an Abbe number of 5.8, which doesn't count, since the crystal absorbs at or near those wavelengths.", "Sunlight (AM1.5G) offers 4.2 mA/cm² above the band gap of 2.68 eV, of which a film 500 nm thick on a mirror, with no reflection at its front, absorbs 3.5. With only the radiative loss of a perfect absorber with that gap, a film's efficiency would be 7.7%.", "The remaining notes are on the crystal's structure and ground state.", "Its volume ends 9% smaller and its cell's b ends 8% shorter than in the measured structure from which it began. The calculation leaves out thermal and zero-point expansion."]}, "run_times": {"this_property": ["HSE06 single point with band energies (56 atoms, 24 k-points, bands at 4 k-points): 32 s on 32 vCPUs (Intel Xeon).", "r²SCAN+rVV10 single point with independent-particle optics (56 atoms, 45 k-points, 212 bands, k·p interpolation between the k-points): 58 s on 16 vCPUs (Intel Xeon).", "r²SCAN+rVV10 single point with independent-particle optics (56 atoms, 45 k-points, 1 k-point for the optics, 71 empty bands): 30 s on 16 vCPUs (Intel Xeon).", "Together these used 41 vCPU-minutes."]}}